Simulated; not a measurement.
{"formula": "NaPb2MnF11", "space_group": "C2/m", "property": "band gap", "method": {"name": "HSE06, without phonons or spin–orbit coupling, but for the values that name the coupling", "program": "dft", "known_error": "In our tests on 44 magnetic insulators of 3d metals, HSE06 missed the measured gap, mostly an edge of absorption, by 0.7 eV on average, and was usually too wide."}, "notes": ["Whether the gap is direct is judged in the zone of the magnetic cell, which is twice as large as the crystal's primitive cell and folds its bands.", "That is with the moments along c, and is only an estimate, since a magnet's band edges may be other states in the two methods.", "The remaining notes are on the crystal's structure and ground state.", "r²SCAN+U can choose the wrong magnetic order, or give one to a crystal that really has none."], "caution": "The crystal's structure or ground state is in some doubt; see the notes after the results.", "structure": {"cell": {"a": 9.324, "b": 6.843, "c": 8.013, "beta": 116.55}, "sites": [["Na", "2a", 0, 0, 0], ["Pb", "4i", 0.4958, 0, 0.7665], ["Mn", "2c", 0, 0, 0.5], ["F", "2d", 0, 0.5, 0.5], ["F", "4g", 0, 0.3233, 0], ["F", "4i", 0.2477, 0, 0.6488], ["F", "4i", 0.2622, 0, 0.1045], ["F", "8j", 0.0154, 0.1988, 0.31]], "relaxed_in": "r²SCAN+U (U = 1.7 eV on Mn)", "starting_structure": "a calculated one from the Open Quantum Materials Database"}, "values": {"band_gap_eV": 1.44, "gap_type": "indirect, but nearly direct", "least_direct_gap_eV": 1.46, "band_gap_with_spin_orbit_eV": 1.46, "sizes_of_the_largest_moments_within_atomic_spheres_μB": {"Mn": 4.18}}, "ground_state": {"method": "r²SCAN+U", "program": "dft", "energy_above_hull_meV_per_atom": 82, "band_gap_eV": 0.64, "band_gap_with_spin_orbit_eV": 0.66, "magnetic_order": "antiferromagnetic"}, "notes_on_the_results": {"notes": ["The gap with spin–orbit coupling is HSE06's, plus the 0.02 eV that the coupling adds to the gap in r²SCAN+U on this structure.", "The coupling changes the ground state's gap by at most a third, and on average narrows its direct gaps by under a third of the least one, so the bands are taken not to be inverted by it.", "The remaining notes are on the crystal's structure and ground state.", "The crystal's relaxation moved far from the starting structure."]}, "run_times": {"this_property": ["HSE06 single point with band energies (30 atoms, 3×3×3 k-mesh, bands at 7 k-points, spin-polarised): 1.7 min on 16 vCPUs (Intel Xeon)."]}}